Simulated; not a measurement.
{"formula": "AgMo6Br13", "space_group": "P-1", "property": "electric field gradients and quadrupole couplings", "method": {"name": "r²SCAN+U+rVV10 (U = 2.7 eV on Mo)", "program": "dft", "known_error": "In our tests on 74 crystals, none a known magnet or with a U, 83 quadrupole couplings lay typically 10% from the measured ones, but small ones can be far off, and in four salts with nearly degenerate d orbitals Fe's Mössbauer splittings were mostly 1.6 to 3 times too large."}, "notes": ["The gradients are for atoms at rest. Vzz is the tensor's principal value of largest size. A coupling is the size of eQVzz/h, for the isotope's tabulated quadrupole moment Q (Stone, IAEA, INDC(NDS)-0833, 2021). A site's number counts its element's sites in the structure's order.", "The gradients are those of the magnetic state, whose order, uneven filling of the orbitals or slight distortion can give a site a gradient or an asymmetry that the structure's symmetry forbids. Where it makes a site's atoms differ, the largest is given. An NQR line leaves out the hyperfine field of that order, which would split it.", "The remaining notes are on the crystal's structure and ground state.", "r²SCAN+U+rVV10 can choose the wrong magnetic order, or give one to a crystal that really has none.", "A U can give moments to a compound with one d electron that really has none, as it does the metal SrVO₃, and VO₂, whose ions really pair."], "caution": "The crystal's structure or ground state is in some doubt; see the notes after the results.", "values": {"sites": {"Ag": {"Vzz_1e21_V_per_m2": 6.5, "asymmetry": 0.57}, "Mo1": {"Vzz_1e21_V_per_m2": -9.77, "asymmetry": 0.06, "isotope": "95Mo", "quadrupole_coupling_size_MHz": 5.2, "highest_NQR_line_MHz": 1.56}, "Mo2": {"Vzz_1e21_V_per_m2": -9.38, "asymmetry": 0.5, "isotope": "95Mo", "quadrupole_coupling_size_MHz": 4.99, "highest_NQR_line_MHz": 1.43}, "Mo3": {"Vzz_1e21_V_per_m2": -8.56, "asymmetry": 0.13, "isotope": "95Mo", "quadrupole_coupling_size_MHz": 4.55, "highest_NQR_line_MHz": 1.36}, "Mo4": {"Vzz_1e21_V_per_m2": -9.66, "asymmetry": 0.27, "isotope": "95Mo", "quadrupole_coupling_size_MHz": 5.14, "highest_NQR_line_MHz": 1.52}, "Mo5": {"Vzz_1e21_V_per_m2": -4.28, "asymmetry": 0.49, "isotope": "95Mo", "quadrupole_coupling_size_MHz": 2.28, "highest_NQR_line_MHz": 0.654}, "Mo6": {"Vzz_1e21_V_per_m2": -6.18, "asymmetry": 0.02, "isotope": "95Mo", "quadrupole_coupling_size_MHz": 3.29, "highest_NQR_line_MHz": 0.986}, "Br1": {"Vzz_1e21_V_per_m2": 23.3, "asymmetry": 0.57, "Vzz_axis": "at 15° to its shortest bond (to Mo)", "isotope": "79Br", "quadrupole_coupling_size_MHz": 174, "highest_NQR_line_MHz": 91.4}, "Br2": {"Vzz_1e21_V_per_m2": 23.2, "asymmetry": 0.68, "Vzz_axis": "at 15° to its shortest bond (to Mo)", "isotope": "79Br", "quadrupole_coupling_size_MHz": 173, "highest_NQR_line_MHz": 93.2}, "Br3": {"Vzz_1e21_V_per_m2": 18.0, "asymmetry": 0.16, "Vzz_axis": "at 37° to its shortest bond (to Mo)", "isotope": "79Br", "quadrupole_coupling_size_MHz": 134, "highest_NQR_line_MHz": 67.4}, "Br4": {"Vzz_1e21_V_per_m2": 17.8, "asymmetry": 0.16, "Vzz_axis": "at 36° to its shortest bond (to Mo)", "isotope": "79Br", "quadrupole_coupling_size_MHz": 132, "highest_NQR_line_MHz": 66.5}, "Br5": {"Vzz_1e21_V_per_m2": 27.3, "asymmetry": 0.28, "Vzz_axis": "towards a neighbouring Mo", "isotope": "79Br", "quadrupole_coupling_size_MHz": 204, "highest_NQR_line_MHz": 103}, "Br6": {"Vzz_1e21_V_per_m2": 17.6, "asymmetry": 0.14, "Vzz_axis": "at 36° to its shortest bond (to Mo)", "isotope": "79Br", "quadrupole_coupling_size_MHz": 132, "highest_NQR_line_MHz": 66.0}, "Br7": {"Vzz_1e21_V_per_m2": 19.4, "asymmetry": 0.07, "Vzz_axis": "at 34° to its shortest bond (to Mo)", "isotope": "79Br", "quadrupole_coupling_size_MHz": 145, "highest_NQR_line_MHz": 72.3}, "Br8": {"Vzz_1e21_V_per_m2": 24.4, "asymmetry": 0.48, "Vzz_axis": "at 17° to its shortest bond (to Mo)", "isotope": "79Br", "quadrupole_coupling_size_MHz": 182, "highest_NQR_line_MHz": 94.3}, "Br9": {"Vzz_1e21_V_per_m2": 18.0, "asymmetry": 0.17, "Vzz_axis": "at 36° to its shortest bond (to Mo)", "isotope": "79Br", "quadrupole_coupling_size_MHz": 134, "highest_NQR_line_MHz": 67.4}, "Br10": {"Vzz_1e21_V_per_m2": 25.1, "asymmetry": 0.61, "Vzz_axis": "at 24° to its shortest bond (to Mo)", "isotope": "79Br", "quadrupole_coupling_size_MHz": 187, "highest_NQR_line_MHz": 99.4}, "Br11": {"Vzz_1e21_V_per_m2": 18.3, "asymmetry": 0.16, "Vzz_axis": "at 35° to its shortest bond (to Mo)", "isotope": "79Br", "quadrupole_coupling_size_MHz": 137, "highest_NQR_line_MHz": 68.6}, "Br12": {"Vzz_1e21_V_per_m2": 18.3, "asymmetry": 0.16, "Vzz_axis": "at 36° to its shortest bond (to Mo)", "isotope": "79Br", "quadrupole_coupling_size_MHz": 137, "highest_NQR_line_MHz": 68.6}, "Br13": {"Vzz_1e21_V_per_m2": 16.9, "asymmetry": 0.22, "Vzz_axis": "at 38° to its shortest bond (to Mo)", "isotope": "79Br", "quadrupole_coupling_size_MHz": 126, "highest_NQR_line_MHz": 63.5}}}, "structure": {"cell": {"a": 9.166, "b": 9.389, "c": 14.426, "alpha": 95.95, "beta": 101.83, "gamma": 114.23}, "sites": [["Ag", "2i", 0.0355, 0.2682, 0.2737], ["Mo", "2i", 0.3013, 0.9973, 0.4366], ["Mo", "2i", 0.3133, 0.3826, 0.0416], ["Mo", "2i", 0.3663, 0.5453, 0.9033], ["Mo", "2i", 0.3994, 0.7791, 0.4755], ["Mo", "2i", 0.4436, 0.0078, 0.6166], ["Mo", "2i", 0.4582, 0.3141, 0.9145], ["Br", "2i", 0.0286, 0.0059, 0.3514], ["Br", "2i", 0.0487, 0.2059, 0.093], ["Br", "2i", 0.1417, 0.2459, 0.8642], ["Br", "2i", 0.1441, 0.7797, 0.5282], ["Br", "2i", 0.1757, 0.5873, 0.7581], ["Br", "2i", 0.225, 0.617, 0.0307], ["Br", "2i", 0.2542, 0.7678, 0.2956], ["Br", "2i", 0.2612, 0.4693, 0.4372], ["Br", "2i", 0.3407, 0.2187, 0.5749], ["Br", "2i", 0.3796, 0.0369, 0.7926], ["Br", "2i", 0.4085, 0.1536, 0.0528], ["Br", "2i", 0.4599, 0.2106, 0.3438], ["Br", "2i", 0.4815, 0.52, 0.2199]], "relaxed_in": "r²SCAN+U+rVV10 (U = 2.7 eV on Mo)", "starting_structure": "a measured one from the Crystallography Open Database"}, "ground_state": {"method": "r²SCAN+U+rVV10", "program": "dft", "energy_above_hull_meV_per_atom": 290, "magnetic_order": "ferrimagnetic"}, "notes_on_the_results": {"notes": ["By Löwdin's projections, Br10's p orbital along the axis of Vzz holds 1.68 electrons, and the two across it 1.88 each on average; Br5's p orbital along the axis of Vzz holds 1.68 electrons, and the two across it 1.92 each on average; Br8's p orbital along the axis of Vzz holds 1.68 electrons, and the two across it 1.90 each on average. These counts move charge from anions to cations, so they compare only between sites with like neighbours, and to about 0.03 electron. In our tests such counts followed large changes of a gradient, but not always those of about 10%.", "The remaining notes are on the crystal's structure and ground state.", "The lowest calculated mixture of competing phases rests on the fitted energy of Mo, with which that metal's compounds are usually off by 0.1 eV for each of its atoms, and seldom by over 0.3. Alloys and other metal-rich compounds of Mo are left out in r²SCAN+U+rVV10, and one of them might lower the mixture.", "The electrons with a U may settle in several states, and this is the lowest that a search found in this cell.", "The gap in r²SCAN+U+rVV10 may be too narrow, but a U on Mo or W can also open a gap in a crystal that is really a metal.", "A U works against bonds between atoms of Mo or W, and favours moments in their place: in our tests with r²SCAN, it removed the pairs of MoO₂'s measured structure, and took the real La₂Mo₂O₇ from 9 to 67 meV per atom above the hull. This crystal has such bonds, so its energy above the hull is probably too high. Here such atoms have moments and lie near enough to bond, so those moments, the structure and any gap may be false."]}, "run_times": {"this_property": ["r²SCAN+U+rVV10 single point with electric field gradients (40 atoms, 40 k-points, spin-polarised): 13 min on 16 vCPUs (Intel Xeon).", "r²SCAN+U+rVV10 single point (40 atoms, 40 k-points, spin-polarised): 10 min on 16 vCPUs (Intel Xeon).", "Together these used 6.2 vCPU-hours."]}}